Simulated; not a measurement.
{"formula": "Ca4Ag3In", "space_group": "R-3m", "property": "relaxed structure and formation energy", "method": {"name": "r²SCAN", "program": "dft", "known_error": "On alloys and other crystals with few anions or none in our tests, it missed measured formation enthalpies by 0.05 eV per atom and volumes by 1.5% on average. Its competing phases and elements may have used any of our builds. Put on one zero, their energies agreed within 0.13 meV per atom in nine of ten, but about one magnetic run in fifty ended in another state."}, "notes": ["A learned potential took the relaxation's first steps, and DFT finished it. No distortion of lower symmetry was looked for, except any that an order of spins or orbitals brings, so the crystal may be unstable against one.", "The hull is built from a list of measured and predicted phases of these elements, in the same method. Most of those were relaxed by a learned potential and then loosely by DFT, which in a few left the potential's cell as it was.", "In our tests the cohesive energies of 22 transition metals missed by 0.4 eV per atom on average, and a compound carries its elements' errors in proportion.", "The states at the Fermi level are averaged over about 0.1 eV.", "A label such as Ca1 counts that element's sites, in the structure's order.", "The formation energy is relative to fcc Ca, fcc Ag and tetragonal In.", "Our list of phases has no other structure of this formula, so none was compared."], "structure": {"cell": {"a": 5.28, "c": 25.696}, "sites": [["Ca", "6c", 0, 0, 0.1225], ["Ca", "6c", 0, 0, 0.3731], ["Ag", "3a", 0, 0, 0], ["Ag", "6c", 0, 0, 0.2473], ["In", "3b", 0, 0, 0.5]], "relaxed_in": "r²SCAN", "before_relaxation": {"source": "a calculated one from the Alexandria database", "space_group": "R-3m", "cell": {"a": 5.308, "c": 25.867}, "sites": [["Ca", "6c", 0, 0, 0.1228], ["Ca", "6c", 0, 0, 0.3732], ["Ag", "3a", 0, 0, 0], ["Ag", "6c", 0, 0, 0.2474], ["In", "3b", 0, 0, 0.5]]}}, "values": {"formation_energy_eV_per_atom": -0.359, "energy_above_hull_meV_per_atom": 18, "cohesive_energy_eV_per_atom": 2.78, "band_gap_eV": 0.0, "states_at_fermi_level_per_eV_per_atom": 0.44, "unenhanced_sommerfeld_coefficient_mJ_per_K2_per_mol_of_atoms": 1.04, "density_g_per_cm3": 4.81, "volume_Å3_per_atom": 25.85, "magnetic_order": "none", "dimensions_of_bonding": 3, "is_polar": false, "nearest_neighbours_Å": {"Ca–Ag": 3.15, "Ca–In": 3.25}, "neighbours": {"Ca1": "5 Ag (1 at 3.15, 3 at 3.19 and 1 at 3.21 Å), 3 In at 3.25 Å and 6 Ca (3 at 3.72 and 3 at 3.80 Å)", "Ca2": "7 Ag (3 at 3.21, 1 at 3.23 and 3 at 3.27 Å), 1 In at 3.26 Å and 6 Ca (3 at 3.67 and 3 at 3.72 Å)", "Ag1": "8 Ca (2 at 3.15 and 6 at 3.21 Å) and 6 Ag at 3.77 Å", "Ag2": "8 Ca at 3.19 to 3.27 Å, 3 In at 3.69 Å and 3 Ag at 3.77 Å", "In": "8 Ca (6 at 3.25 and 2 at 3.26 Å) and 6 Ag at 3.69 Å"}, "lowest_mixture_of_other_formulas": [{"formula": "CaAg", "space_group": "Pnma", "share_of_atoms": 0.75, "formation_energy_eV_per_atom": -0.308, "structure_is_by_analogy": true}, {"formula": "CaIn", "space_group": "I4/mmm", "share_of_atoms": 0.25, "formation_energy_eV_per_atom": -0.586, "structure_is_from": "the Materials Project"}], "energy_above_that_mixture_meV_per_atom": 18}, "notes_on_the_results": {"notes": ["The CaAg in the mixture lies 2 meV per atom below a measured form, which is in space group Cmcm (COD 1509163).", "The relaxed crystal is itself among the listed phases, one from Alexandria.", "No lower state came from starting with parallel spins. The first, coarse run had moments, which died in the relaxation."]}, "run_times": {"relaxation_and_ground_state": ["The learned potential PET-MAD, first guess at the structure, which DFT may not use (8 atoms): 13 s on 4 vCPUs (AMD EPYC).", "r²SCAN single point, 5 runs (8 atoms): from 8 s (196 k-points, light settings) to 21 s (500 k-points) on 4 vCPUs (AMD EPYC), summing to 65 s.", "r²SCAN relaxation, 2 runs (8 atoms, 196 k-points, spin-polarised, 4 steps): 10 to 11 s each on 16 vCPUs (AMD EPYC).", "r²SCAN single point with band energies (8 atoms, 256 k-points, bands at 150 k-points): 10 s on 16 vCPUs (AMD EPYC).", "Together these used 13 vCPU-minutes."]}}